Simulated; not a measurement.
{"material": "amorphous SiO₂/largely crystalline HfO₂ with an oxide layer of 50% Mg and 50% Zr", "family": "dipole layers between amorphous silica and largely crystalline hafnia", "design": {"dopant": "Zr", "codopant": "Mg", "share": 50}, "added_cations_1e14_per_cm2": {"Mg": 3.63, "Zr": 3.63}, "method": "Learned potentials made this structure. NEP89 quenched the two films, and PET-MAD relaxed them, and then, with every mass set to 25 u, melted the middle of the stack at 5000 K, held it at 3200 K for 4.5 ps, cooled it to 1400 K in 9 ps and then to 100 K, and relaxed it. r²SCAN at 500 eV (PAW, Γ point, dipole correction) then relaxed it for up to 12 steps, towards 0.12 eV/Å. Atoms tagged 0 stayed where the potentials put them, and those tagged 2 moved as one body. The undoped stacks' and crystalline oxides' values were calculated beforehand in the DFT code, with the same PAW files. A threshold shift is the vacuum step of a blank, which is the same stack with a layer of HfO₂, less this stack's.", "check_against_measurements": "This method missed its check: for six elements, differences between mean shifts were 0.32 V off, where 0.25 was allowed and predicting no change gives 0.44. That supports a large change's direction, and not its size. The other quantities are unchecked. No measured shift was compared for Zr.", "limits": "There is no silicon channel, gate metal or fixed charge, and the layer was put at the interface by hand. The potentials have no explicit long-range electrostatics. PET-MAD's energies favour large dipoles more than r²SCAN's do, so it probably exaggerates differences between layers. The slab's free faces can set its gap. The melt's height is fixed by an assumed volume for each oxide, which the added thickness mostly repeats.", "note": "This is one small glass. Its step scatters from glass to glass by 0.6 to 1.2 V, depending on the layer, so only the mean of many is a prediction. A state's shares are as the DFT code divides it among the atoms, and another division would give other shares.", "zero_of_the_shifts": "The blank only adds HfO₂ to HfO₂, which should shift nothing, yet its vacuum step lies 0.26 ± 0.05 V from that of the stack with no layer, for an unknown cause. So the zero of these shifts is unsure by about that much, and those from the blank were mostly more negative than the measured ones. This layer's mean shift is negative from the blank and positive from the stack with no layer, so the calculation doesn't show which way it moves a threshold.", "threshold_shift_of_all_cells_V": {"mean": -0.186, "standard_error": 0.068, "cells": 127, "mean_from_the_stack_with_no_layer": 0.075}, "r2SCAN": {"vacuum_step_hafnia_less_silica_eV": -2.83, "slab_gap_eV": 3.392, "highest_filled_state_shares": {"O": 0.95, "Si": 0.04, "Hf": 0.0, "Mg": 0.02, "Zr": 0.0}, "lowest_empty_state_shares": {"O": 0.4, "Si": 0.0, "Hf": 0.6, "Mg": 0.0, "Zr": 0.0}, "threshold_shift_V": 1.005, "largest_force_left_eV_per_angstrom": 0.24, "dopants": {"Mg": {"effective_coordination_number": 4.45, "oxygen_bond_angstrom": 2.059, "share_of_its_oxygens_on_Si": 0.61, "share_of_its_oxygens_on_Hf": 0.5}, "Zr": {"effective_coordination_number": 4.81, "oxygen_bond_angstrom": 2.045, "share_of_its_oxygens_on_Si": 0.61, "share_of_its_oxygens_on_Hf": 0.33}}, "Si_O_Si_bridges": 37, "oxygens_on_one_Si": 23, "O_O_bonds": 0}, "structure_from_the_learned_potentials": {"cell_angstrom": [10.5, 10.5, 28.0], "elements": "O Si O O O O O O Si Si O O O Si O O O Si O O Si O O O Si Si O Si Si Si Si O O O O O O Si Si O Si O Si O O O O O Si Si O O O Si O O O Si O O Si O Si O O Si Si O O O O O Hf O O O Hf O O O O O O O O O Hf O Hf O O O O O O O Hf O O O O O Hf O Hf O O O Hf O Hf Hf Hf O O O Hf O Hf Hf O O O Hf Hf O Hf O Hf O O Hf O O O Hf O Hf Hf Hf O Hf O O O O O Mg Mg O O O Zr O O O Mg Zr O O Mg Zr Zr O", "tags": "11000011000111110101000110110001100010001001010111000100100101010110100021211122221122221212212211122111121222221212111121122122212211111212211111111111111111111111", "positions_angstrom": [[1.295, 6.76, 14.585], [0.65, 1.34, 9.215], [7.84, 9.416, 5.537], [8.157, 5.403, 7.327], [1.144, 0.239, 5.784], [3.814, 4.537, 5.525], [7.222, 8.712, 9.898], [6.876, 0.876, 9.528], [5.002, 1.686, 6.06], [2.759, 5.348, 6.487], [5.724, 2.92, 5.314], [7.191, 9.256, 12.51], [6.275, 2.272, 12.957], [4.901, 1.514, 13.316], [7.001, 4.189, 11.251], [8.682, 3.632, 13.137], [7.448, 3.324, 8.835], [7.151, 8.078, 11.388], [1.737, 1.59, 7.906], [3.864, 1.488, 11.996], [8.158, 5.497, 5.699], [0.932, 2.723, 5.586], [3.029, 6.828, 5.906], [9.248, 4.952, 9.725], [9.925, 7.763, 11.493], [9.995, 9.21, 8.59], [10.096, 8.472, 10.043], [1.43, 5.996, 13.042], [6.322, 9.556, 6.103], [4.019, 7.942, 6.521], [8.679, 4.283, 8.377], [5.748, 7.343, 11.784], [0.366, 6.512, 11.92], [1.177, 5.092, 6.386], [6.14, 9.698, 7.721], [0.122, 8.522, 5.541], [1.584, 1.442, 12.911], [4.744, 5.787, 8.383], [5.435, 4.437, 5.768], [9.903, 0.354, 8.639], [5.465, 4.227, 10.804], [5.652, 0.36, 5.443], [0.051, 3.935, 6.164], [5.263, 5.551, 9.854], [9.838, 3.474, 7.559], [5.137, 2.91, 9.928], [8.956, 8.503, 7.577], [1.726, 0.704, 10.331], [2.44, 0.577, 11.772], [6.224, 2.224, 8.942], [4.578, 7.365, 7.958], [5.369, 8.294, 5.69], [9.338, 4.465, 5.21], [2.515, 2.396, 17.554], [8.583, 6.984, 5.299], [2.973, 9.179, 6.431], [10.301, 2.425, 10.124], [1.333, 9.26, 6.388], [5.412, 1.902, 7.605], [4.374, 4.406, 12.009], [9.041, 8.372, 5.955], [4.906, 9.792, 10.286], [1.845, 1.586, 6.286], [8.426, 7.109, 11.566], [5.596, 4.886, 7.33], [7.699, 2.514, 13.759], [6.184, 9.868, 9.355], [3.397, 1.702, 5.877], [2.78, 9.624, 12.343], [3.217, 5.222, 8.07], [0.969, 8.95, 7.944], [6.674, 5.241, 5.07], [6.282, 7.774, 22.504], [3.272, 0.909, 17.596], [10.238, 6.036, 22.878], [3.967, 7.94, 16.94], [2.636, 9.391, 17.459], [6.128, 4.284, 17.077], [2.18, 9.532, 22.925], [4.984, 9.523, 22.874], [2.498, 4.277, 21.101], [10.279, 4.288, 20.914], [3.78, 9.417, 19.197], [3.813, 5.976, 19.158], [2.18, 6.026, 22.919], [7.754, 0.778, 21.113], [6.28, 0.775, 22.501], [7.426, 9.528, 22.93], [2.172, 6.161, 16.314], [10.285, 0.779, 20.917], [7.487, 9.345, 15.377], [10.23, 2.539, 22.868], [2.504, 0.777, 21.11], [1.166, 2.467, 18.582], [5.035, 7.769, 20.916], [7.757, 7.782, 21.12], [5.042, 0.714, 18.788], [6.04, 5.138, 14.23], [8.972, 7.858, 17.398], [5.028, 4.274, 20.908], [2.174, 2.531, 22.92], [6.441, 7.805, 17.054], [10.179, 0.885, 18.817], [0.954, 9.884, 18.461], [7.685, 2.735, 17.312], [10.287, 7.793, 20.925], [9.092, 9.597, 19.275], [7.751, 4.283, 21.108], [3.618, 6.026, 21.391], [7.421, 2.528, 22.919], [8.869, 6.032, 21.404], [1.03, 4.28, 22.497], [7.682, 9.467, 17.555], [5.033, 0.77, 20.913], [3.572, 3.644, 17.183], [4.983, 6.019, 22.87], [10.356, 7.959, 18.761], [10.09, 8.879, 12.657], [5.206, 7.631, 18.742], [10.32, 4.284, 18.703], [4.979, 2.527, 22.866], [1.467, 7.628, 17.558], [8.541, 1.18, 13.438], [1.036, 7.782, 22.508], [1.031, 0.781, 22.502], [8.789, 4.386, 17.391], [3.62, 9.527, 21.396], [7.426, 6.025, 22.928], [8.864, 2.532, 21.394], [3.672, 5.448, 15.158], [10.236, 9.54, 22.888], [3.615, 2.528, 21.39], [9.548, 6.094, 19.259], [9.115, 2.62, 19.241], [10.264, 10.354, 15.106], [1.381, 0.784, 14.813], [5.104, 0.038, 13.895], [6.276, 4.276, 22.496], [5.017, 4.005, 15.431], [8.873, 9.532, 21.408], [2.505, 7.78, 21.112], [4.964, 4.304, 18.799], [3.842, 2.534, 19.34], [1.058, 4.938, 17.302], [2.526, 9.735, 15.402], [1.635, 2.16, 16.155], [2.833, 6.711, 12.633], [2.833, 3.23, 12.742], [4.825, 9.283, 12.168], [4.073, 2.524, 14.323], [5.721, 0.044, 16.928], [4.527, 8.026, 14.087], [5.466, 9.079, 15.508], [6.309, 2.318, 18.682], [6.352, 5.98, 18.991], [1.44, 4.424, 13.13], [2.534, 8.373, 13.815], [8.913, 3.624, 11.137], [8.677, 0.873, 17.391], [7.211, 2.656, 15.327], [7.775, 6.164, 17.627], [8.735, 9.809, 13.826], [4.777, 6.2, 13.131], [6.361, 9.46, 19.089]]}, "structure_after_r2SCAN": {"cell_angstrom": [10.5, 10.5, 28.0], "elements": "O Si O O O O O O Si Si O O O Si O O O Si O O Si O O O Si Si O Si Si Si Si O O O O O O Si Si O Si O Si O O O O O Si Si O O O Si O O O Si O O Si O Si O O Si Si O O O O O Hf O O O Hf O O O O O O O O O Hf O Hf O O O O O O O Hf O O O O O Hf O Hf O O O Hf O Hf Hf Hf O O O Hf O Hf Hf O O O Hf Hf O Hf O Hf O O Hf O O O Hf O Hf Hf Hf O Hf O O O O O Mg Mg O O O Zr O O O Mg Zr O O Mg Zr Zr O", "tags": "11000011000111110101000110110001100010001001010111000100100101010110100021211122221122221212212211122111121222221212111121122122212211111212211111111111111111111111", "positions_angstrom": [[1.21, 6.631, 14.431], [0.602, 1.383, 9.163], [7.84, 9.416, 5.537], [8.157, 5.403, 7.327], [1.144, 0.239, 5.784], [3.814, 4.537, 5.525], [7.171, 8.776, 9.965], [6.841, 0.872, 9.548], [5.002, 1.686, 6.06], [2.759, 5.348, 6.487], [5.724, 2.92, 5.314], [7.277, 9.172, 12.623], [6.206, 2.342, 12.747], [4.841, 1.542, 13.0], [7.154, 4.255, 11.224], [8.655, 3.694, 13.226], [7.448, 3.324, 8.835], [7.109, 8.098, 11.427], [1.737, 1.59, 7.906], [3.762, 1.527, 11.74], [8.158, 5.497, 5.699], [0.932, 2.723, 5.586], [3.029, 6.828, 5.906], [9.281, 5.023, 9.674], [9.864, 7.731, 11.454], [9.995, 9.21, 8.59], [10.061, 8.486, 10.045], [1.356, 5.932, 12.892], [6.322, 9.556, 6.103], [4.019, 7.942, 6.521], [8.679, 4.283, 8.377], [5.668, 7.41, 11.776], [0.235, 6.406, 11.802], [1.177, 5.092, 6.386], [6.14, 9.698, 7.721], [0.122, 8.522, 5.541], [1.534, 1.515, 12.78], [4.744, 5.787, 8.383], [5.435, 4.437, 5.768], [9.903, 0.354, 8.639], [5.608, 4.267, 10.782], [5.652, 0.36, 5.443], [0.051, 3.935, 6.164], [5.331, 5.582, 9.84], [9.838, 3.474, 7.559], [5.205, 2.95, 9.945], [8.956, 8.503, 7.577], [1.616, 0.66, 10.248], [2.337, 0.604, 11.658], [6.243, 2.23, 8.932], [4.578, 7.365, 7.958], [5.369, 8.294, 5.69], [9.338, 4.465, 5.21], [2.419, 2.412, 17.49], [8.583, 6.984, 5.299], [2.973, 9.179, 6.431], [10.316, 2.503, 10.112], [1.333, 9.26, 6.388], [5.412, 1.902, 7.605], [4.447, 4.422, 11.953], [9.041, 8.372, 5.955], [4.791, 9.802, 10.15], [1.845, 1.586, 6.286], [8.366, 7.091, 11.531], [5.596, 4.886, 7.33], [7.622, 2.527, 13.598], [6.142, 9.889, 9.332], [3.397, 1.702, 5.877], [2.636, 9.656, 12.257], [3.217, 5.222, 8.07], [0.969, 8.95, 7.944], [6.674, 5.241, 5.07], [6.003, 7.715, 22.216], [3.022, 0.824, 17.37], [9.959, 5.976, 22.589], [3.468, 7.553, 16.874], [2.326, 9.239, 17.21], [6.072, 4.311, 16.853], [1.901, 9.473, 22.637], [4.706, 9.464, 22.586], [2.219, 4.217, 20.813], [10.0, 4.228, 20.626], [3.524, 9.329, 18.902], [3.592, 5.894, 18.949], [1.901, 5.967, 22.63], [7.475, 0.718, 20.825], [6.001, 0.716, 22.213], [7.147, 9.469, 22.642], [2.133, 6.088, 16.197], [10.006, 0.72, 20.629], [7.53, 9.46, 15.232], [9.951, 2.48, 22.58], [2.225, 0.718, 20.821], [0.902, 2.364, 18.345], [4.756, 7.71, 20.628], [7.478, 7.722, 20.832], [4.796, 0.614, 18.47], [5.989, 5.188, 14.182], [8.578, 7.721, 17.157], [4.749, 4.214, 20.62], [1.895, 2.472, 22.631], [6.05, 7.897, 16.699], [9.971, 0.825, 18.543], [0.711, 9.791, 18.266], [7.507, 2.674, 17.129], [10.008, 7.734, 20.637], [8.827, 9.508, 18.994], [7.472, 4.224, 20.82], [3.339, 5.967, 21.103], [7.142, 2.469, 22.631], [8.59, 5.972, 21.116], [0.752, 4.221, 22.209], [7.444, 9.411, 17.34], [4.754, 0.711, 20.625], [3.551, 3.647, 16.948], [4.704, 5.96, 22.581], [10.031, 7.846, 18.45], [10.16, 8.787, 12.663], [4.916, 7.579, 18.449], [10.123, 4.226, 18.451], [4.7, 2.468, 22.578], [0.991, 7.625, 17.088], [8.443, 1.203, 13.187], [0.757, 7.722, 22.219], [0.752, 0.721, 22.214], [8.684, 4.284, 17.057], [3.341, 9.468, 21.108], [7.147, 5.965, 22.64], [8.585, 2.473, 21.106], [3.529, 5.32, 14.865], [9.957, 9.48, 22.6], [3.336, 2.468, 21.102], [9.287, 6.008, 19.004], [8.834, 2.555, 18.971], [10.328, 10.619, 15.008], [1.515, 0.943, 14.709], [5.058, 0.035, 13.482], [5.997, 4.217, 22.208], [4.93, 3.927, 15.223], [8.594, 9.473, 21.12], [2.226, 7.72, 20.824], [4.81, 4.284, 18.532], [3.428, 2.547, 19.003], [1.085, 4.927, 17.374], [2.454, 9.724, 15.232], [1.625, 2.366, 15.998], [2.734, 6.688, 12.462], [2.81, 3.276, 12.474], [4.517, 9.14, 11.894], [3.992, 2.426, 14.108], [5.517, 0.059, 16.617], [4.343, 8.034, 14.013], [5.528, 9.264, 15.048], [5.992, 2.297, 18.418], [6.126, 5.994, 18.681], [1.308, 4.351, 12.812], [2.32, 8.359, 13.692], [9.151, 3.84, 11.228], [8.438, 0.802, 17.17], [7.023, 2.548, 15.143], [7.431, 6.005, 17.168], [8.858, 9.901, 13.744], [4.676, 6.202, 13.097], [6.066, 9.444, 18.827]]}, "run_times": ["melt and quench of 2 cells with the learned potential PET-MAD, 64 runs (164 atoms): 2,145 to 4,724 s each on 4 vCPUs (AMD EPYC, Intel Xeon).", "r²SCAN relaxation, 127 runs (164 atoms): 98 to 1,416 s each on 16 vCPUs (AMD EPYC, Intel Xeon).", "HSE06 single point, 4 runs (164 atoms): 370 to 740 s each on 16 vCPUs (AMD EPYC, Intel Xeon)."]}